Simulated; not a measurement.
{"formula": "Hf3Co2Cu", "space_group": "P4/mmm", "property": "magnetic moments under pressure", "method": {"name": "r²SCAN, from cells of slightly less and more volume with the shape and atoms relaxed, at 0 K", "program": "dft", "known_error": "In our tests of r²SCAN on three strongly magnetic metals, the net moment's fall with pressure was within 12% of the measured one in two of them, but three times too small in YFe₂, and in 29 crystals whose d ln m/d ln V was 1 or more, another meta-GGA found no magnetic order in half, and typically differed by a factor of two in the rest."}, "notes": ["The values leave out spin–orbit coupling.", "The remaining notes are on the crystal's structure and ground state.", "r²SCAN puts the magnetic metals Cr, Fe and Co too low in energy beside many of their compounds, so one that has been made can seem unstable, most of all where that element is among its competing phases.", "r²SCAN can give a metal moments that are too large, or that the real one lacks, and can choose the wrong order."], "values": {"log_moment_slope_with_log_volume": 1.71, "hydrostatic_bulk_modulus_GPa": 144}, "structure": {"cell": {"a": 3.18, "c": 9.609}, "sites": [["Hf", "1a", 0, 0, 0], ["Hf", "2g", 0, 0, 0.3289], ["Co", "2h", 0.5, 0.5, 0.1659], ["Cu", "1d", 0.5, 0.5, 0.5]], "relaxed_in": "r²SCAN", "starting_structure": "a calculated one from the Alexandria database"}, "ground_state": {"method": "r²SCAN", "program": "dft", "energy_above_hull_meV_per_atom": 31, "magnetic_order": "ferromagnetic"}, "notes_on_the_results": {"notes": ["With 2% less and more volume (steps of 0.02 in ln V), and the shape and atoms relaxed, in the same magnetic order, the pressure changes by +3.00 and −2.78 GPa, which is a bulk modulus of 144 GPa. Each 1% of volume changes a by 0.35% and c by 0.30%.", "The integral of the spin density's size, which is 0.74 μB per atom, changes by −3.50% when squeezed and by +3.32% when stretched, so d ln m/d ln V is 1.71. The net moment changes by +0.005 and −0.002 μB per formula unit."]}, "run_times": {"this_property": ["r²SCAN relaxation in a fixed cell, 5 runs (6 atoms, 968 k-points, spin-polarised): from 9 s (2 steps) to 63 s (4 steps) on 16 vCPUs, summing to 2.8 min."]}}